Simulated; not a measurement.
{"material": "amorphous Y₀.₈Hf₀.₂O₁.₁₆N₀.₂₉ on GaN", "family": "amorphous insulators on GaN and silicon carbide", "design": {"channel": "GaN", "host": "Y", "guest": "Hf", "share": 0.2, "nitrogen": 0.2}, "what": "one cell of amorphous Y₀.₈Hf₀.₂O₁.₁₆N₀.₂₉", "formula": "Hf8Y32N12O46", "method": "Quenched from the melt with the learned potential PET-MAD, which also gave the vibrations, and relaxed with its cell in r²SCAN (our DFT code). The gap with vibrations is from one snapshot, so its difference from the gap at rest is noisy. A gap is at Γ. It passes over one filled level for every 20 anions, and up to as many empty ones that are spread over fewer than ten atoms. The optical permittivity is from r²SCAN in VASP.", "check_against_measurements": {"summary": "Barriers for holes were compared with 18 photoemission values from three groups, mostly of simple oxides on GaN. A change of insulator within one group's values was 0.63 eV off, against 1.03 eV for predicting no change, but among the metal oxides alone it was hardly better than predicting no change. Barriers for electrons failed the same check (1.6 eV off, no better than no change), and oxynitrides, the interface's own dipole and the other properties are unchecked.", "properties": {"barrier for holes": {"bar": "missed, with an error in a change of 0.63 eV, where 0.5 was allowed and predicting no change gives 1.03", "least_change_taken_as_resolved": "0.65 eV"}}, "failed": {"barrier for electrons": "an error in a change of 1.63 eV, against a bar of 0.50 and 1.60 for predicting no change"}}, "known_limit": "Against 12 measured cases on GaN and SiC, ten of this method's conduction edges were within about 0.8 eV, as often high as low. MgO's was about 3 eV too low, and that of an oxide of Al and Ti 1.5 eV too high. So a change in the barrier for electrons between insulators was no better than predicting none.", "caveats": ["By our own rule, a cell is partly crystallised if its cations' strongest Bragg peak is over half a perfect crystal's. Glassy ones have 0.15 to 0.4 of it, and some lie between.", "The hybrid's gaps of these glasses can miss those of real films by about 2 eV either way. Silica's is 9.9 eV against a measured 8.9 (Afanas'ev and Stesmans, 2000), and MgO's barriers on GaN are 2.3 eV for holes and 0.1 for electrons, against a measured 1.2 and 2.8 (Supardan and colleagues, 2019)."], "quench_ps": 13.8, "partly_crystallised": false, "density_g_cm3": 5.75, "optical_permittivity_zz": 4.289, "gap_ev": {"r2scan": 3.269, "hse06": 4.035, "dielectric_dependent_pbe0": 4.628, "dielectric_dependent_pbe0_with_vibrations": 4.255}, "cations": {"Hf": {"anions_around": 5.375, "median_bond_angstrom": 2.075}, "Y": {"anions_around": 5.781, "median_bond_angstrom": 2.296}}, "largest_force_left_ev_angstrom": 0.035, "structure_from_learned_potential": {"lattice_angstrom": [[11.455, 0.0, 0.0], [0.0, 11.455, 0.0], [0.0, 0.0, 11.455]], "sites_fractional": [["O", 0.2046, 0.8337, 0.3458], ["Y", 0.8447, 0.8951, 0.6267], ["N", 0.5189, 0.1728, 0.4888], ["O", 0.1553, 0.7116, 0.5657], ["Y", 0.4481, 0.475, 0.2435], ["Y", 0.6396, 0.9537, 0.8515], ["N", 0.9533, 0.2732, 0.854], ["Y", 0.3505, 0.4558, 0.5274], ["O", 0.3128, 0.4399, 0.1157], ["O", 0.6503, 0.9088, 0.5799], ["Y", 0.6211, 0.9176, 0.3709], ["O", 0.7977, 0.0109, 0.4453], ["Y", 0.7963, 0.603, 0.8022], ["O", 0.2077, 0.4722, 0.6629], ["N", 0.3817, 0.5765, 0.8703], ["Hf", 0.5101, 0.4609, 0.8189], ["Y", 0.4117, 0.2221, 0.6913], ["Y", 0.1132, 0.1109, 0.2257], ["N", 0.0641, 0.4258, 0.421], ["Y", 0.7017, 0.4788, 0.0623], ["O", 0.0047, 0.694, 0.2698], ["O", 0.9401, 0.1622, 0.1324], ["Y", 0.3642, 0.2684, 0.0508], ["Hf", 0.1203, 0.2507, 0.4722], ["N", 0.0162, 0.0099, 0.9095], ["O", 0.8155, 0.5401, 0.4555], ["O", 0.746, 0.7887, 0.298], ["O", 0.4605, 0.9865, 0.2918], ["O", 0.3143, 0.7403, 0.088], ["Y", 0.3362, 0.7254, 0.4261], ["Y", 0.0458, 0.3977, 0.7275], ["N", 0.5684, 0.4562, 0.408], ["Hf", 0.1726, 0.4441, 0.2751], ["N", 0.0778, 0.4847, 0.1217], ["N", 0.4836, 0.2693, 0.2341], ["N", 0.9744, 0.9634, 0.2481], ["O", 0.7474, 0.2846, 0.4987], ["O", 0.4398, 0.3147, 0.876], ["O", 0.2915, 0.267, 0.5288], ["Y", 0.3692, 0.1434, 0.3726], ["Y", 0.0121, 0.3059, 0.0325], ["Y", 0.2373, 0.5783, 0.0041], ["Hf", 0.8492, 0.1005, 0.3047], ["O", 0.6911, 0.3955, 0.7713], ["O", 0.7232, 0.0155, 0.2129], ["N", 0.8188, 0.516, 0.2117], ["Y", 0.8885, 0.9872, 0.0548], ["O", 0.5687, 0.5911, 0.1536], ["Y", 0.68, 0.6124, 0.3288], ["Y", 0.7569, 0.2393, 0.8587], ["O", 0.2139, 0.2725, 0.2926], ["O", 0.6691, 0.6215, 0.6614], ["O", 0.2189, 0.981, 0.1234], ["O", 0.2824, 0.1106, 0.7758], ["O", 0.3935, 0.6337, 0.5889], ["O", 0.5605, 0.8734, 0.0159], ["O", 0.5337, 0.7484, 0.4111], ["Y", 0.0368, 0.8123, 0.8563], ["Hf", 0.9447, 0.599, 0.1187], ["O", 0.1164, 0.6307, 0.8623], ["O", 0.7315, 0.0687, 0.972], ["O", 0.5393, 0.0806, 0.7422], ["Hf", 0.9787, 0.1077, 0.7577], ["O", 0.8434, 0.7933, 0.7912], ["O", 0.946, 0.797, 0.4952], ["Y", 0.4109, 0.9287, 0.1225], ["O", 0.3331, 0.8833, 0.5659], ["Hf", 0.6016, 0.2858, 0.3751], ["Y", 0.6208, 0.1493, 0.1198], ["O", 0.9265, 0.5297, 0.6752], ["Y", 0.0048, 0.6015, 0.5122], ["O", 0.98, 0.2065, 0.3628], ["O", 0.4399, 0.0938, 0.0387], ["O", 0.2287, 0.8667, 0.8401], ["Y", 0.1439, 0.9044, 0.5155], ["N", 0.8082, 0.0766, 0.7304], ["Y", 0.5477, 0.7466, 0.6126], ["O", 0.6256, 0.5744, 0.9095], ["Y", 0.2008, 0.0458, 0.9367], ["O", 0.5076, 0.8182, 0.7904], ["O", 0.0254, 0.9582, 0.6634], ["O", 0.744, 0.244, 0.2693], ["O", 0.1781, 0.2115, 0.0446], ["O", 0.0483, 0.2294, 0.6298], ["Y", 0.2545, 0.6475, 0.7246], ["Y", 0.4985, 0.6994, 0.9749], ["Y", 0.6757, 0.1103, 0.5865], ["Y", 0.3693, 0.9428, 0.7356], ["O", 0.4867, 0.4036, 0.6552], ["Hf", 0.9084, 0.8229, 0.3298], ["O", 0.9865, 0.7784, 0.0454], ["O", 0.8624, 0.5413, 0.9727], ["O", 0.6755, 0.3008, 0.0191], ["Y", 0.8731, 0.385, 0.3547], ["Y", 0.6871, 0.4497, 0.5813], ["O", 0.1775, 0.0821, 0.4184], ["Y", 0.1431, 0.813, 0.1741], ["N", 0.2999, 0.542, 0.3514]]}, "structure_after_r2scan": {"lattice_angstrom": [[11.304, 0.087, 0.293], [0.087, 11.379, 0.462], [0.293, 0.462, 11.65]], "sites_fractional": [["O", 0.2076, 0.8285, 0.347], ["Y", 0.8393, 0.8887, 0.6275], ["N", 0.5517, 0.1318, 0.4345], ["O", 0.1647, 0.6871, 0.5566], ["Y", 0.4484, 0.4894, 0.2375], ["Y", 0.6306, 0.9645, 0.8497], ["N", 0.9617, 0.2617, 0.8409], ["Y", 0.3729, 0.4376, 0.5189], ["O", 0.3133, 0.4595, 0.1186], ["O", 0.6459, 0.9127, 0.587], ["Y", 0.6141, 0.9334, 0.3755], ["O", 0.8144, 0.9867, 0.4287], ["Y", 0.8079, 0.5819, 0.8007], ["O", 0.2421, 0.4159, 0.6957], ["N", 0.3875, 0.5936, 0.8608], ["Hf", 0.5248, 0.488, 0.8109], ["Y", 0.3867, 0.2534, 0.7535], ["Y", 0.1153, 0.118, 0.215], ["N", 0.0675, 0.4141, 0.4253], ["Y", 0.704, 0.4732, 0.0769], ["O", 0.9929, 0.6947, 0.2849], ["O", 0.9395, 0.1562, 0.1257], ["Y", 0.3538, 0.2824, 0.069], ["Hf", 0.1276, 0.2341, 0.4598], ["N", 0.9908, 0.0029, 0.9079], ["O", 0.8099, 0.546, 0.4573], ["O", 0.7429, 0.8006, 0.2924], ["O", 0.4493, 0.9753, 0.2868], ["O", 0.3178, 0.7435, 0.0868], ["Y", 0.3386, 0.7142, 0.4281], ["Y", 0.0537, 0.3696, 0.6984], ["N", 0.5564, 0.4541, 0.4075], ["Hf", 0.1777, 0.4453, 0.2722], ["N", 0.0757, 0.4955, 0.1333], ["N", 0.5028, 0.2932, 0.216], ["N", 0.9792, 0.9587, 0.2401], ["O", 0.7375, 0.2875, 0.4997], ["O", 0.4542, 0.3373, 0.9], ["O", 0.3001, 0.258, 0.5018], ["Y", 0.3762, 0.1369, 0.3605], ["Y", 0.9763, 0.3213, 0.0201], ["Y", 0.235, 0.5986, 0.0012], ["Hf", 0.8547, 0.1055, 0.2932], ["O", 0.7101, 0.4033, 0.7671], ["O", 0.7215, 0.0322, 0.2115], ["N", 0.8099, 0.5204, 0.2205], ["Y", 0.8725, 0.9766, 0.0622], ["O", 0.5738, 0.6097, 0.1541], ["Y", 0.6738, 0.6245, 0.3268], ["Y", 0.7641, 0.2387, 0.8498], ["O", 0.2268, 0.2698, 0.2734], ["O", 0.637, 0.6085, 0.6862], ["O", 0.2166, 0.9864, 0.1194], ["O", 0.2563, 0.1209, 0.7828], ["O", 0.3978, 0.613, 0.5878], ["O", 0.562, 0.8753, 0.0145], ["O", 0.5368, 0.754, 0.4272], ["Y", 0.0323, 0.8148, 0.8565], ["Hf", 0.9398, 0.6072, 0.1265], ["O", 0.1198, 0.6381, 0.8591], ["O", 0.7193, 0.0723, 0.9661], ["O", 0.5181, 0.0983, 0.743], ["Hf", 0.9719, 0.0909, 0.7491], ["O", 0.8425, 0.7738, 0.7865], ["O", 0.9547, 0.7958, 0.5029], ["Y", 0.4091, 0.9341, 0.1195], ["O", 0.3275, 0.8651, 0.5894], ["Hf", 0.6107, 0.2879, 0.3606], ["Y", 0.627, 0.1637, 0.1092], ["O", 0.9489, 0.528, 0.6691], ["Y", 0.0074, 0.6027, 0.4945], ["O", 0.9858, 0.203, 0.3524], ["O", 0.4464, 0.1129, 0.0519], ["O", 0.2183, 0.8868, 0.8712], ["Y", 0.145, 0.8899, 0.5162], ["N", 0.7994, 0.0686, 0.7217], ["Y", 0.5265, 0.7539, 0.6256], ["O", 0.6301, 0.5664, 0.9206], ["Y", 0.1679, 0.0609, 0.9432], ["O", 0.4995, 0.8354, 0.7979], ["O", 0.0275, 0.9399, 0.6725], ["O", 0.7615, 0.2616, 0.2663], ["O", 0.1644, 0.2306, 0.0407], ["O", 0.0496, 0.2042, 0.614], ["Y", 0.2477, 0.6087, 0.7162], ["Y", 0.5006, 0.7064, 0.9757], ["Y", 0.6535, 0.1144, 0.5916], ["Y", 0.349, 0.9515, 0.7451], ["O", 0.4996, 0.3894, 0.6625], ["Hf", 0.8984, 0.8342, 0.3438], ["O", 0.9815, 0.7784, 0.0518], ["O", 0.8729, 0.5325, 0.9828], ["O", 0.7517, 0.3019, 0.02], ["Y", 0.8766, 0.3878, 0.3612], ["Y", 0.6776, 0.4514, 0.5779], ["O", 0.1843, 0.0696, 0.411], ["Y", 0.1372, 0.8156, 0.1843], ["N", 0.2971, 0.5414, 0.3528]]}, "run_times": ["r²SCAN and HSE06 on the channel's crystal in our DFT code (4 atoms): 11 s on 16 vCPUs (Intel Xeon).", "melt, quench and vibrations of the glass with PET-MAD, 6 runs (98 atoms): 1,075 to 2,296 s each on 4 vCPUs (AMD EPYC, Intel Xeon).", "r²SCAN relaxation of the glass in our DFT code, 6 runs (98 atoms): 139 to 633 s each on 16 vCPUs (Intel Xeon).", "levels of the glass in our DFT code, once with HSE06 and twice with dielectric-dependent PBE0, 6 runs (98 atoms): 383 to 895 s each on 16 vCPUs (Intel Xeon).", "melt and quench of the insulator on the channel with PET-MAD, 10 runs (282 atoms): 648 to 1,760 s each on 16 vCPUs (AMD EPYC, Intel Xeon).", "r²SCAN relaxation of the stack in our DFT code, 10 runs (372 atoms): 588 to 2,062 s each on 16 vCPUs (Intel Xeon)."]}